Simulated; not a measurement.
{"formula": "La2CoRu", "space_group": "P2_1/m", "property": "plasma frequency and Fermi velocity", "method": {"name": "r²SCAN", "program": "The DFT code and BoltzTraP2 26.3.1", "known_error": "In our tests on 28 metals, its plasma frequencies missed the measured ones by 13% in the median and were mostly too high, most of all in the magnets Fe and FeSn, at 1.7 and 2.6 times the measured."}, "notes": ["BoltzTraP2 interpolated the bands from 2832 irreducible k-points. The sums over the Fermi surface are at 300 K, without spin–orbit coupling. The plasma frequency is Drude's, unscreened. All electrons are taken to have one mean free path λ, which isn't calculated. Correlations that make electrons heavier are left out.", "These are the figures of the magnetic order that is given, and can change much with that order.", "The remaining notes are on the crystal's structure and ground state.", "r²SCAN puts the magnetic metals Cr, Fe and Co too low in energy beside many of their compounds, so one that has been made can seem unstable, most of all where that element is among its competing phases.", "r²SCAN can give a metal moments that are too large, or that the real one lacks, and can choose the wrong order."], "structure": {"cell": {"a": 6.213, "b": 4.085, "c": 8.548, "beta": 113.83}, "sites": [["La", "2e", 0.2044, 0.25, 0.4264], ["La", "2e", 0.7113, 0.25, 0.9331], ["Co", "2e", 0.6743, 0.25, 0.2765], ["Ru", "2e", 0.1608, 0.25, 0.7773]], "relaxed_in": "r²SCAN", "starting_structure": "a calculated one from the Alexandria database"}, "values": {"plasma_frequency_eV": 1.81, "rms_fermi_velocity_1e5_m_per_s": 2.11, "resistivity_times_mean_free_path_1e-16_ohm_m2": 36.3, "lowest_plasma_frequency_eV": 1.27, "highest_plasma_frequency_eV": 2.22, "resistivity_times_mean_free_path_along_best_axis_1e-16_ohm_m2": 25.1, "resistivity_times_mean_free_path_along_worst_axis_1e-16_ohm_m2": 69.3}, "ground_state": {"method": "r²SCAN", "program": "dft", "energy_above_hull_meV_per_atom": 165, "magnetic_order": "antiferromagnetic"}, "notes_on_the_results": {"notes": ["The plasma frequency is 2.22 eV along b, 1.83 at 5° from [101] and 1.27 at 14° from [10−1], with a root mean square of 1.81. On their own k-mesh, these sums have 0.70 states per eV and atom at the Fermi level.", "The resistivity times λ is 25.1 × 10⁻¹⁶ Ω m² along b, 35.4 at 4° from [101] and 69.3 at 15° from [10−1], with a harmonic mean of 36.3."]}, "run_times": {"this_property": ["r²SCAN single point with band energies, 18 runs (16 atoms, 240 k-points, spin-polarised): from 88 s (bands at 363 k-points) to 3.8 min (bands at 320 k-points) on 16 vCPUs, summing to 41 min.", "BoltzTraP2, band interpolation and Boltzmann transport, 5 runs (16 atoms): from 5 s (22 bands, 59 irreducible k-points) to 57 s (24 bands, 2,832 irreducible k-points) on 4 vCPUs (AMD EPYC), summing to 83 s.", "Together these used 11 vCPU-hours."]}}